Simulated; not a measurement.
{"step": "H in the O vacancy + H on a nearby anion → the vacancy + H₂, in a cell of charge +2", "site": "a vacancy of O", "place": "2.0 Å into the amorphous HfO₂ from interface 1, amorphous InGa₃Zn₂O₈ under amorphous HfO₂", "stack": "amorphous HfO₂ on amorphous InGa₃Zn₂O₈", "series": ["the reactions of one O vacancy (at O193, a vacancy of O) in a stack of amorphous HfO₂ on amorphous InGa₃Zn₂O₈, by the reagent", "the step H in the O vacancy + H on a nearby anion → the vacancy + H₂, in a cell of charge +2, at the O vacancy of amorphous HfO₂ in a stack of amorphous HfO₂ on amorphous InGa₃Zn₂O₈, by its depth at interface 1, amorphous InGa₃Zn₂O₈ under amorphous HfO₂", "H in the O vacancy + H on a nearby anion → the vacancy + H₂, in a cell of charge +2, at the vacancy that O193 leaves in a stack of amorphous HfO₂ on amorphous InGa₃Zn₂O₈, and in stacks made from the same glass, by the channel's share of In among In and Ga"], "model": "The clean cell has 260 atoms and is 11.0 × 11.0 Å in the plane. It repeats 14 Å of amorphous InGa₃Zn₂O₈ and 12 Å of amorphous HfO₂, with no vacuum. The periodic stack has 14 Å of amorphous InGa₃Zn₂O₈ and 12 Å of amorphous HfO₂, with two abrupt interfaces and no hydrogen. Both glasses were melted and quenched together, with walls to keep their cations from mixing, on the learned potential NEP89, and then annealed on the learned potential PET-MAD, while a restraint kept the layers from polarising along the normal. This one was chosen from 8 that r²SCAN relaxed, by their energies, gaps, built-in fields and odd coordinations. It was quenched as InGaZnO₄, and Ga then replaced half of the In, evenly in depth and on the sites with fewer neighbours. r²SCAN aged it by keeping whichever of 601 local disturbances lowered it, and relaxed its atoms and its period at a fixed area. The glass rearranged on that replacement, with atoms moving by up to 2.3 Å, so a site may have other neighbours than in the InGaZnO₄ stack. It is one model of many possible local structures.", "method": "Plane-wave PAW DFT in our DFT code, with waves that fade out about a cutoff of 510 eV and end at 561, the one k-point (¼, ¼, ¼) and 0.01 eV of Gaussian smearing. A model of springs sketched routes for this step, with its possible partners and the sides from which they meet. A learned potential followed those, and proposed 2 routes. The meta-GGA r²SCAN took a single point at each one's top, and relaxed the ends of each, with all atoms free in a fixed lattice. It ran a climbing-image nudged elastic band of five inner images on 1 of them. The screened hybrid HSE06 then relaxed that route's ends and band again. The values in the double range-separated hybrid HISS are single points on HSE06's structures. A charge's periodic images are removed by this study's own solution of Komsa and Pasquarello's model for layered dielectrics. A band edge is the bulk's in the same functional, lined up by the potential in its layer. Every functional's start, top and end were solved with a search for lower electronic states. This is one step at one site of one model, and another mechanism can be lower. The energies have no vibrations, tunnelling or temperature.", "known_errors": "Against 10 measured activation energies of H₂'s reaction with dangling bonds and of the H's loss, with zero-point terms, HSE06 was 0.35 eV off on average (16% of their size). That missed our marks, but beat predicting no change between like cases. The others' mean misses were: HISS 0.36 eV (17%), r²SCAN 0.39 eV (18%). At the Si and Ge of a channel, its barriers counted from H₂ in the gas were on average 0.33 eV too low (21%), and its energies to free an H atom 0.48 eV too high (18%). Some of the measured barriers count from H₂ dissolved in the oxide, which could move that first error by 0.1 eV (6%) either way. Those are all in Si, SiGe, SiC or SiO₂, and no other material's, passivant's or step's energy was checked. In 162 cases drawn at random, a wider search from another seed found a top over 0.1 eV lower in r²SCAN for 11, by up to 1.05 eV (65% of its barrier). In 124 cases, VASP's r²SCAN barrier on the same structures differed by 0.01 eV on average (0.9%).", "conventions": "The reaction energy is the end's less the start's. Each is this route's own local minimum, with the reactants or the products side by side, and their lowest form can lie well under it. Atoms keep their numbers in the clean stack, but for added ones and the site's own H, which follow those, and z runs across the layers. Each near atom is given in one periodic image, so a bond may cross the cell's edge. An IAO charge is an atom's charge in our DFT code's intrinsic atomic orbitals. This thin cell's gap is wider than the bulk's, so it can hold a carrier on atoms that it would leave in a thick layer.", "bonds_in_HSE06": {"broken": ["In23–O113", "Hf144–H261", "Hf178–H261", "O190–H262"], "formed": ["Zn57–O113", "H261–H262"]}, "barrier_eV": {"HSE06": 0.84, "HISS": 0.9, "r²SCAN": 0.71}, "reverse_barrier_eV": {"HSE06": 0.61, "HISS": 0.69, "r²SCAN": 0.54}, "reaction_energy_eV": {"HSE06": 0.23, "HISS": 0.21, "r²SCAN": 0.17}, "agreement_of_the_functionals": {"spread_of_the_barrier": "0.19 eV, or 23% of HSE06's barrier", "all_give_the_reaction_energy_one_sign": true}, "paths": {"HSE06": {"distance_along_it_angstrom": [0.0, 0.73, 1.5, 2.52, 3.5, 4.46, 5.55], "uncorrected_energy_eV": [0.0, 0.16, 0.82, 0.55, 0.44, 0.32, 0.23], "lengths_angstrom": {"In23–O113": [2.24, 2.24, 2.41, 2.69, 2.94, 3.27, 3.73], "Zn57–O113": [3.43, 3.57, 3.54, 3.64, 3.37, 3.11, 2.22], "Zn57–H261": [2.64, 2.58, 2.4, 2.35, 2.44, 2.51, 2.57], "Hf144–H261": [2.13, 2.1, 2.23, 2.61, 3.32, 3.22, 3.32], "Hf178–H261": [2.17, 2.2, 2.56, 2.42, 2.45, 2.48, 2.57], "Hf179–H261": [2.28, 2.49, 2.55, 3.05, 3.14, 2.82, 2.35], "O190–H262": [0.98, 0.97, 1.33, 1.98, 2.37, 2.55, 2.56], "H261–H262": [2.09, 1.73, 0.93, 0.75, 0.75, 0.75, 0.76]}}, "r²SCAN": {"distance_along_it_angstrom": [0.0, 0.7, 1.49, 2.56, 3.55, 4.6, 5.64], "uncorrected_energy_eV": [0.0, 0.15, 0.7, 0.42, 0.34, 0.22, 0.17], "lengths_angstrom": {"In23–O113": [2.24, 2.23, 2.36, 2.48, 2.81, 3.25, 3.72], "Zn57–O113": [3.42, 3.6, 3.58, 3.76, 3.52, 3.11, 2.18], "Zn57–H261": [2.63, 2.56, 2.38, 2.35, 2.45, 2.57, 2.55], "Hf144–H261": [2.12, 2.09, 2.21, 2.58, 3.21, 3.09, 3.31], "Hf178–H261": [2.16, 2.19, 2.53, 2.37, 2.44, 2.48, 2.55], "Hf179–H261": [2.3, 2.52, 2.6, 3.16, 3.16, 2.6, 2.36], "O190–H262": [0.99, 0.98, 1.32, 2.06, 2.39, 2.58, 2.56], "H261–H262": [2.11, 1.75, 0.94, 0.75, 0.75, 0.75, 0.75]}}}, "hydrogen's_vibrations_in_r²SCAN": {"moving_atoms_with_all_others_held": ["H261", "H262"], "harmonic_modes_per_cm": {"start": [925, 956, 987, 1048, 1206, 3199], "top": ["641i", 691, 794, 1301, 1481, 1939], "end": [588, 671, 780, 787, 884, 4154]}, "zero_point_energy_to_add_eV": {"barrier": {"H": -0.131, "D": -0.093}, "reverse_barrier": {"H": -0.103, "D": -0.073}, "reaction_energy": {"H": -0.028, "D": -0.02}}}, "rates": {"about": "Estimates as (kT/h) exp(−barrier/kT), with any zero-point term above, and with no entropy or tunnelling. They are for atoms that already lie as at that end, so the supply of a reactant isn't in them. A barrier under 0.15 eV has none, nor has a path with no top between its ends, or an end that is held or that lies over a dip. The isotope ratio is from the harmonic partition functions of the modes above. An error of 0.1 eV is a factor of 18 at 125 °C, and of 6 at 400 °C.", "forward at 125 °C": {"log10_per_second": {"HSE06": 3.9, "HISS": 3.2, "r²SCAN": 5.6}, "spread_in_decades": 2.4, "rate_over_that_with_D_for_every_moving_H": 3.1}, "forward at 400 °C": {"log10_per_second": {"HSE06": 7.8, "HISS": 7.4, "r²SCAN": 8.8}, "spread_in_decades": 1.4, "rate_over_that_with_D_for_every_moving_H": 2.1}, "reverse at 125 °C": {"log10_per_second": {"HSE06": 6.5, "HISS": 5.5, "r²SCAN": 7.4}, "spread_in_decades": 1.9, "rate_over_that_with_D_for_every_moving_H": 3.0}, "reverse at 400 °C": {"log10_per_second": {"HSE06": 9.4, "HISS": 8.8, "r²SCAN": 9.9}, "spread_in_decades": 1.1, "rate_over_that_with_D_for_every_moving_H": 2.3}}, "electrons_in_HSE06": {"gap of amorphous InGa₃Zn₂O₈, eV": 2.86, "start": {"iao_charges": {"H261": -0.32, "H262": 0.35, "Hf178": 1.5, "Hf144": 1.42, "Zn57": 1.51, "Hf179": 1.5, "O190": -0.8}, "localised orbitals over the valence edge of amorphous InGa₃Zn₂O₈": [{"eV": 5.73, "spin": "both", "filling": 0.0, "largest_shares": {"Hf179": 0.12, "Hf178": 0.05, "H261": 0.04, "Hf168": 0.04}}]}, "top": {"iao_charges": {"H261": -0.21, "H262": 0.19, "Hf178": 1.54, "Hf144": 1.47, "Zn57": 1.51, "Hf179": 1.51, "O190": -0.84}, "localised orbitals over the valence edge of amorphous InGa₃Zn₂O₈": [{"eV": 5.73, "spin": "both", "filling": 0.0, "largest_shares": {"Hf179": 0.15, "Hf163": 0.04, "Hf172": 0.04, "Hf171": 0.04}}]}, "end": {"iao_charges": {"H261": 0.02, "H262": 0.07, "Hf178": 1.54, "Hf144": 1.5, "Zn57": 1.52, "Hf179": 1.51, "O190": -0.83}}}, "ends_in_HSE06": {"start": [{"atom": "H261", "bonds_angstrom": {"Hf144": 2.135, "Hf178": 2.17, "Hf179": 2.284}, "bond_angles_degrees": [98.4, 102.7, 113.9]}, {"atom": "H262", "bonds_angstrom": {"O190": 0.983}}, {"atom": "Hf178", "bonds_angstrom": {"O88": 2.02, "O113": 2.049, "O137": 2.05, "O117": 2.117, "H261": 2.17, "O97": 2.192, "O242": 2.558}}, {"atom": "Hf144", "bonds_angstrom": {"O113": 2.003, "O128": 2.039, "O237": 2.066, "O91": 2.096, "H261": 2.135, "O212": 2.17, "O195": 2.227}}, {"atom": "Zn57", "bonds_angstrom": {"O85": 1.85, "O73": 1.914, "O237": 1.965}, "bond_angles_degrees": [101.4, 119.4, 130.5]}, {"atom": "Hf179", "bonds_angstrom": {"O128": 2.04, "O127": 2.069, "O187": 2.088, "O97": 2.167, "O190": 2.214, "O140": 2.262, "H261": 2.284, "O129": 2.483}}, {"atom": "O190", "bonds_angstrom": {"H262": 0.983, "Hf179": 2.214, "Hf168": 2.378, "Hf171": 2.384}, "bond_angles_degrees": [97.6, 103.2, 107.6, 107.8, 111.4, 126.8]}], "end": [{"atom": "H261", "bonds_angstrom": {"H262": 0.758, "Hf179": 2.349}, "bond_angles_degrees": [82.1]}, {"atom": "H262", "bonds_angstrom": {"H261": 0.758}}, {"atom": "Hf178", "bonds_angstrom": {"O88": 1.977, "O113": 2.006, "O137": 2.043, "O117": 2.149, "O97": 2.169, "O242": 2.485, "O252": 2.731}}, {"atom": "Hf144", "bonds_angstrom": {"O113": 1.976, "O128": 2.014, "O91": 2.033, "O237": 2.056, "O212": 2.159, "O195": 2.19}}, {"atom": "Zn57", "bonds_angstrom": {"O85": 1.92, "O73": 1.988, "O237": 2.038, "O113": 2.218}, "bond_angles_degrees": [78.2, 92.8, 107.3, 107.7, 136.2, 144.2]}, {"atom": "Hf179", "bonds_angstrom": {"O190": 2.062, "O128": 2.069, "O127": 2.105, "O187": 2.142, "O140": 2.2, "O97": 2.246, "H261": 2.349, "O129": 2.367}}, {"atom": "O190", "bonds_angstrom": {"Hf179": 2.062, "Hf171": 2.149, "Hf168": 2.212}, "bond_angles_degrees": [109.6, 111.3, 127.2]}]}, "near_atoms_in_HSE06_angstrom": {"start": {"H262": [0.37, 0.88, -0.34], "H261": [-0.19, -1.13, -0.19], "O190": [0.6, 1.09, 0.6], "Hf179": [1.49, -0.81, 1.33], "Zn57": [-1.67, 0.6, -1.54], "O237": [0.19, 0.5, -2.15], "O73": [-2.39, 0.92, 0.21], "O128": [2.24, -1.27, -0.51], "Hf144": [0.88, -1.45, -2.01], "Hf168": [-1.35, 1.52, 1.89], "O97": [0.64, -2.8, 1.18], "O113": [-0.72, -2.66, -2.0], "O127": [0.39, -1.23, 3.03], "Hf171": [2.39, 2.6, 0.16], "Hf178": [-1.16, -3.06, -0.04], "O129": [3.34, 0.72, 0.68], "O248": [-2.15, -0.15, 2.78], "O117": [-2.94, -1.95, -0.32], "O182": [2.74, 1.68, -1.87], "O255": [-0.32, 3.37, 1.59], "O88": [-1.87, -2.69, 1.81], "O140": [2.28, 0.47, 3.01], "Ga15": [1.72, 1.1, -3.39], "O195": [2.66, -0.62, -3.05], "O85": [-2.94, 1.41, -2.61], "O187": [2.87, -2.15, 2.12], "Hf164": [-3.51, -1.4, 1.89], "O91": [1.8, -3.25, -2.56], "O212": [0.53, -1.52, -4.15], "O242": [0.83, -4.67, -0.21], "Hf165": [2.42, -1.38, 4.1], "O137": [-1.95, -4.88, -0.56], "In23": [-0.15, -3.77, -3.86], "O252": [-0.85, -5.13, 1.95]}, "top, those over 0.1 Å from the start": {"H262": [0.0, 0.0, 0.0], "H261": [-0.34, -0.81, -0.28], "O190": [0.54, 0.97, 0.73], "Hf179": [1.58, -0.76, 1.39], "Zn57": [-1.57, 0.81, -1.55], "O237": [0.16, 0.48, -2.39], "O97": [0.62, -2.71, 1.1], "O113": [-0.71, -2.61, -1.85], "Hf171": [2.26, 2.51, 0.2], "Hf178": [-1.22, -3.2, 0.01], "O117": [-2.97, -2.06, -0.26], "O137": [-1.99, -4.97, -0.57]}, "end, those over 0.1 Å from the start": {"H262": [-0.84, -0.94, 1.32], "H261": [-0.72, -0.69, 0.62], "O190": [0.64, 1.06, 0.73], "Hf179": [1.51, -0.69, 1.36], "Zn57": [-1.6, 0.29, -1.58], "O237": [0.22, 0.42, -2.49], "O128": [2.13, -1.2, -0.55], "Hf144": [0.95, -1.47, -2.15], "Hf168": [-1.25, 1.46, 1.8], "O113": [-0.82, -1.77, -1.32], "Hf171": [2.17, 2.49, 0.22], "Hf178": [-1.26, -3.14, 0.07], "O117": [-3.1, -2.05, -0.15], "O88": [-1.9, -2.73, 1.9], "O195": [2.74, -0.67, -3.12], "O85": [-2.83, 1.37, -2.59], "O91": [1.43, -3.41, -2.54], "O212": [0.57, -1.68, -4.27], "O242": [0.69, -4.66, -0.22], "O137": [-2.05, -4.9, -0.6], "In23": [0.03, -3.92, -4.24]}}, "other_routes_in_r²SCAN": ["Its start relaxed to quite another structure."], "run_times": ["r²SCAN relaxation in our DFT code (260 atoms): 227 s on 16 vCPUs (AMD EPYC).", "r²SCAN single point with a search for lower states in our DFT code, 4 runs (260 to 261 atoms): 197 to 282 s each on 32 vCPUs (AMD EPYC).", "sketches of the reaction's routes from a model of springs: 5 s on 2 vCPUs (AMD EPYC).", "searches for saddles and their ends with a learned potential, and not DFT (261 atoms): 37 s on one shared H100.", "r²SCAN single point in our DFT code, 2 runs (261 atoms): 111 to 138 s each on 16 vCPUs (AMD EPYC).", "r²SCAN relaxation of a reaction's end in our DFT code, 4 runs (261 atoms): 285 to 742 s each on 16 vCPUs (AMD EPYC).", "r²SCAN elastic band in our DFT code (261 atoms): 2,220 s on 32 vCPUs (Intel Xeon).", "HSE06 relaxation in our DFT code (260 atoms): 405 s on 32 vCPUs (AMD EPYC).", "HSE06 single point with a search for lower states in our DFT code (260 atoms): 1,134 s on 32 vCPUs (AMD EPYC).", "HSE06 relaxation of a reaction's end in our DFT code, 2 runs (261 atoms): 23 to 25 s each on one H200.", "HSE06 elastic band in our DFT code (261 atoms): 151 s on one H200.", "HSE06 single point with a search for lower states in our DFT code, 3 runs (261 atoms): 60 to 64 s each on one H200.", "HISS single point with a search for lower states in our DFT code, 3 runs (261 atoms): 85 to 102 s each on one H200.", "HISS single point with a search for lower states in our DFT code (260 atoms): 1,857 s on 32 vCPUs (Intel Xeon).", "r²SCAN displacements of hydrogen in our DFT code, 3 runs (261 atoms): 458 to 905 s each on 16 vCPUs (AMD EPYC, Intel Xeon)."]}